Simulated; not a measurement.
{"formula": "AgAuZn2", "space_group": "Cm", "property": "plasma frequency and Fermi velocity", "method": {"name": "r²SCAN", "program": "The DFT code and BoltzTraP2 26.3.1", "known_error": "In our tests on 28 metals, its plasma frequencies missed the measured ones by 13% in the median and were mostly too high, most of all in the magnets Fe and FeSn, at 1.7 and 2.6 times the measured."}, "notes": ["BoltzTraP2 interpolated the bands from 914 irreducible k-points. The sums over the Fermi surface are at 300 K, without spin–orbit coupling. The plasma frequency is Drude's, unscreened. All electrons are taken to have one mean free path λ, which isn't calculated. Correlations that make electrons heavier are left out."], "caution": "The crystal's structure or ground state is in some doubt; see the notes after the results.", "structure": {"cell": {"a": 9.499, "b": 3.059, "c": 4.526, "beta": 108.52}, "sites": [["Ag", "2a", 0, 0, 0], ["Au", "2a", 0.2285, 0, 0.6557], ["Zn", "2a", 0.4832, 0, 0.49], ["Zn", "2a", 0.7503, 0, 0.1719]], "relaxed_in": "r²SCAN", "starting_structure": "a calculated one from the Alexandria database"}, "values": {"plasma_frequency_eV": 8.25, "rms_fermi_velocity_1e5_m_per_s": 13.4, "resistivity_times_mean_free_path_1e-16_ohm_m2": 9.91, "lowest_plasma_frequency_eV": 7.59, "highest_plasma_frequency_eV": 8.61, "resistivity_times_mean_free_path_along_best_axis_1e-16_ohm_m2": 9.32, "resistivity_times_mean_free_path_along_worst_axis_1e-16_ohm_m2": 11.4}, "ground_state": {"method": "r²SCAN", "program": "dft", "energy_above_hull_meV_per_atom": 26, "magnetic_order": "none"}, "notes_on_the_results": {"notes": ["The plasma frequency is 8.61 eV at 23° from the normal to the ab plane, 8.50 along b and 7.59 at 2° from [10−1], with a root mean square of 8.25. On their own k-mesh, these sums have 0.23 states per eV and atom at the Fermi level.", "The resistivity times λ is 11.4 × 10⁻¹⁶ Ω m² at 5° from [10−1] and 9.32 across that direction, with a harmonic mean of 9.91.", "The remaining notes are on the crystal's structure and ground state.", "Started from a learned potential's guess instead, DFT relaxes the crystal into another form, with space group I-4m2 and 15.60 Å³ per atom, which is 14 meV per atom lower.", "The crystal lies 26 meV per atom above another structure of this formula, a measured one (COD 2310025) in space group Fm-3m."]}, "run_times": {"this_property": ["r²SCAN single point with band energies, 2 runs (4 atoms, 800 k-points): 30 s (bands at 338 k-points) and 58 s (bands at 320 k-points) on 4 vCPUs (Intel Xeon).", "r²SCAN single point with band energies (4 atoms, 800 k-points, bands at 914 k-points): 11 s on 16 vCPUs (Intel Xeon).", "BoltzTraP2, band interpolation and Boltzmann transport, 2 runs (4 atoms, 3 bands): 7 s (338 irreducible k-points) and 8 s (914 irreducible k-points) on 4 vCPUs (AMD EPYC).", "Together these used 9.8 vCPU-minutes."]}}